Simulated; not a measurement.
{"formula": "TaNb3V8", "space_group": "P3m1", "property": "electric field gradients and quadrupole couplings", "method": {"name": "r²SCAN", "program": "dft", "known_error": "In our tests on 74 crystals, 83 quadrupole couplings of various elements lay typically 10% from the measured ones, and within 25% four times in five, though small ones can be far off."}, "notes": ["The gradients are for atoms at rest. Vzz is the tensor's principal value of largest size. A coupling is the size of eQVzz/h, for the isotope's tabulated quadrupole moment Q (Stone, IAEA, INDC(NDS)-0833, 2021). A site's number counts its element's sites in the structure's order.", "Spin–orbit coupling is left out, which can move the gradients at and beside Ta. In our tests it moved some heavy elements' by next to nothing, and Bi's in Bi₂Se₃ by over half."], "structure": {"cell": {"a": 5.082, "c": 8.065}, "sites": [["Ta", "1a", 0, 0, 0], ["Nb", "1a", 0, 0, 0.3755], ["Nb", "1b", "1/3", "2/3", 0.4993], ["Nb", "1b", "1/3", "2/3", 0.8772], ["V", "1c", "2/3", "1/3", 0.4376], ["V", "1c", "2/3", "1/3", 0.9378], ["V", "3d", 0.4974, 0.5026, 0.1871], ["V", "3d", 0.8361, 0.1639, 0.6885]], "relaxed_in": "r²SCAN", "starting_structure": "a calculated one from the Open Quantum Materials Database"}, "values": {"sites": {"Ta": {"Vzz_1e21_V_per_m2": 5.19, "asymmetry": 0.0, "isotope": "181Ta", "quadrupole_coupling_size_MHz": 398, "highest_NQR_line_MHz": 85.2}, "Nb1": {"Vzz_1e21_V_per_m2": 2.25, "asymmetry": 0.0, "Vzz_axis": "along c (towards a neighbouring Ta)", "isotope": "93Nb", "quadrupole_coupling_size_MHz": 17.4, "highest_NQR_line_MHz": 2.9}, "Nb2": {"Vzz_1e21_V_per_m2": 2.76, "asymmetry": 0.0, "Vzz_axis": "along c (towards a neighbouring Nb)", "isotope": "93Nb", "quadrupole_coupling_size_MHz": 21.3, "highest_NQR_line_MHz": 3.55}, "Nb3": {"Vzz_1e21_V_per_m2": 3.27, "asymmetry": 0.0, "Vzz_axis": "along c (towards a neighbouring Nb)", "isotope": "93Nb", "quadrupole_coupling_size_MHz": 25.3, "highest_NQR_line_MHz": 4.22}, "V1": {"Vzz_1e21_V_per_m2": 4.87, "asymmetry": 0.0, "isotope": "51V", "quadrupole_coupling_size_MHz": 6.13, "highest_NQR_line_MHz": 1.31}, "V2": {"Vzz_1e21_V_per_m2": 5.49, "asymmetry": 0.0, "isotope": "51V", "quadrupole_coupling_size_MHz": 6.91, "highest_NQR_line_MHz": 1.48}, "V3": {"Vzz_1e21_V_per_m2": -2.65, "asymmetry": 0.46, "isotope": "51V", "quadrupole_coupling_size_MHz": 3.33, "highest_NQR_line_MHz": 0.698}, "V4": {"Vzz_1e21_V_per_m2": -2.13, "asymmetry": 0.61, "isotope": "51V", "quadrupole_coupling_size_MHz": 2.68, "highest_NQR_line_MHz": 0.551}}}, "ground_state": {"method": "r²SCAN", "program": "dft", "energy_above_hull_meV_per_atom": 0, "magnetic_order": "none"}, "notes_on_the_results": {"notes": ["By Löwdin's projections, Nb1's d orbitals hold 4.37 electrons, and dxy + dx²−y² − (dxz + dyz)/2 − dz² is +0.01, with z along the axis of Vzz; Nb2's d orbitals hold 4.37 electrons, and dxy + dx²−y² − (dxz + dyz)/2 − dz² is +0.03, with z along the axis of Vzz; Nb3's d orbitals hold 4.38 electrons, and dxy + dx²−y² − (dxz + dyz)/2 − dz² is +0.02, with z along the axis of Vzz. These counts move charge from anions to cations, so they compare only between sites with like neighbours, and to about 0.03 electron. A positive imbalance makes Vzz more positive, but uneven p orbitals, which aren't counted, often outweigh it.", "At Ta, V1, V2, V3 and V4, a coarser mesh of k-points may change the gradient by up to a quarter, or by 0.04 × 10²¹ V/m² where it is small."]}, "run_times": {"this_property": ["r²SCAN single point with electric field gradients (12 atoms, 1,352 k-points): 30 s on 16 vCPUs (AMD EPYC).", "r²SCAN single point with electric field gradients (12 atoms, 600 k-points): 36 s on 4 vCPUs (AMD EPYC).", "r²SCAN single point (12 atoms, 600 k-points): 57 s on 4 vCPUs (AMD EPYC).", "Together these used 14 vCPU-minutes."]}}